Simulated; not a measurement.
{"formula": "PrRh2P2", "space_group": "P4/nmm", "property": "surface energy and work function", "of": {"face": "(0 0 1)", "terminations": ["Pr, with Rh at 1.26 Å beneath it as cut", "P, with 2 Rh at 1.32 Å beneath it as cut"]}, "method": {"name": "r²SCAN on a slab", "program": "our DFT code", "known_error": "In our r²SCAN tests, work functions were 0.2 eV too low on average and up to 0.7 (37 faces of 16 crystals), and five elements' mean surface energies within 21% of measurement; compounds' are untested."}, "notes": ["The surface stress is rough: in our test on one face of a metal, it went from 0.8 to 1.9 N/m with the mesh and the thickness.", "The cut breaks 23.0 Pr–P (3.17 Å), 23.0 Pr–Rh (3.23 Å) and 5.7 Rh–P (2.42 Å) bonds per nm², for the two new faces together.", "The slab's two sides differ, so its energy and stress are their means, and any pair of numbers is in the order of the terminations.", "The slab is bare and stoichiometric. A learned potential (PET-OMat) chose its cut and starting positions, from which r²SCAN relaxed it, with its middle held. A reconstruction may have been missed, and no other thickness was tried.", "The remaining notes are on the crystal's structure and ground state.", "Pr is calculated as trivalent, with its 4f electrons held in the core, so their moment and levels are left out. Its PAW file is pslibrary's, regenerated with an added f projector that was set by agreement with VASP."], "caution": "The crystal's structure or ground state is in some doubt; see the notes after the results.", "structure": {"origin_choice": 2, "cell": {"a": 4.173, "c": 9.573}, "sites": [["Pr", "2c", 0.25, 0.25, 0.258], ["Rh", "2a", 0.75, 0.25, 0], ["Rh", "2c", 0.25, 0.25, 0.6102], ["P", "2b", 0.75, 0.25, 0.5], ["P", "2c", 0.25, 0.25, 0.8626]], "relaxed_in": "r²SCAN", "starting_structure": "a calculated one from the Materials Project", "slab": {"atoms": 20, "thickness_A": 19.1, "surface_cell": {"a": 4.17, "b": 4.17, "gamma": 90.0}}}, "values": {"mean_surface_energy_J_per_m2": 1.65, "work_function_eV": [2.73, 4.83], "mean_tensile_surface_stress_averaged_over_directions_N_per_m": -0.8, "outer_atoms_move_out_from_slab_middle_A": [{"Pr": -0.11}, {"P": -0.34}]}, "ground_state": {"method": "r²SCAN", "program": "our DFT code", "energy_above_hull_meV_per_atom": 8, "magnetic_order_without_4f_moments": "none"}, "notes_on_the_results": {"notes": ["Another cut of this face gives 1.45 J/m², as the mean of its two sides.", "The remaining notes are on the crystal's structure and ground state.", "Learned potentials relaxed some other structures of this formula and put them higher, and DFT didn't calculate them, so one may still be lower."]}, "run_times": {"this_property": ["The learned potential PET-OMat, first guess at the structure, which DFT may not use (10 atoms): 7 s on 4 vCPUs (AMD EPYC).", "The learned potential PET-OMat, screening and relaxations of candidate slabs, 3 runs (at most 112 atoms): from 36 s (1 face) to 4.0 min (13 faces) on 16 vCPUs (AMD EPYC), summing to 5.4 min.", "Our DFT code, r²SCAN relaxation in a fixed cell, 5 runs (cell with vacuum): from 19 s (20 atoms, 81 k-points, 5 steps) to 56 s (30 atoms, 36 k-points, 5 steps) on 16 vCPUs (AMD EPYC), summing to 3.5 min.", "Our DFT code, r²SCAN single point, 9 runs: from 8 s (10 atoms, 1,183 k-points) to 53 s (30 atoms, 78 k-points, cell with vacuum) on 16 vCPUs (AMD EPYC), summing to 4.5 min.", "Together these used 3.6 vCPU-hours.", "These runs were for 5 cuts of its faces together."]}}